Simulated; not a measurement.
{"formula": "SrTa2O6", "space_group": "C2/m", "property": "Seebeck coefficient against doping and temperature", "of": {"carriers": "holes"}, "method": {"name": "Boltzmann equation at a constant relaxation time, on r²SCAN's bands with spin–orbit coupling", "program": "The DFT code and BoltzTraP2 26.3.1", "known_error": "In our only tests with gaps over 1 eV in r²SCAN, on three oxides and TiCoSb, whose gaps reach 2.2 eV, it fell short of all 14 measured coefficients, typically by a third."}, "notes": ["BoltzTraP2 interpolated the bands from 418 k-points that symmetry leaves distinct, and misses further points near the edges by about 1 meV.", "Each mass is that of one parabolic band with as many holes and the same conductivity or Seebeck coefficient.", "The values without an axis are for grains of all orientations side by side. In so low a symmetry the axes are the conductivity's principal ones, which are found anew at each doping and temperature.", "While one sign of carrier conducts, the coefficient depends on how the relaxation time changes with energy, and not on its length. The second set of values has scattering in proportion to the density of states, which in doped crystals missed measurements by more, nearly always falling short, and sometimes had the wrong sign.", "Doping only moves the Fermi level in the static crystal's bands, which is crude at 10²¹ per cm³. Phonon drag and polarons are left out, and whether the crystal can be so doped or so heated isn't calculated.", "The remaining notes are on the crystal's structure and ground state.", "In a wide-gap oxide of Ti, V, Nb, Ta, Mo or W, the gap in r²SCAN is typically 0 to 15% below the measured edge of absorption, by our tests."], "caution": "Some of these results are doubtful; see the notes after them.", "structure": {"cell": {"a": 9.982, "b": 3.864, "c": 7.558, "beta": 114.86}, "sites": [["Sr", "2a", 0, 0, 0], ["Ta", "4i", 0.1762, 0, 0.6171], ["O", "4i", 0.0129, 0, 0.6752], ["O", "4i", 0.3005, 0, 0.4363], ["O", "4i", 0.3258, 0, 0.8604]], "relaxed_in": "r²SCAN", "starting_structure": "a calculated one from the Alexandria database"}, "values": {"net_doping_per_cm3": [1e+18, 1e+19, 1e+20, 1e+21], "seebeck_coefficient_microvolt_per_K": {"300 K": [663, 466, 282, 148], "600 K": [803, 605, 408, 222], "900 K": [855, 656, 458, 263]}, "seebeck_coefficient_with_scattering_by_density_of_states_microvolt_per_K": {"300 K": [544, 347, 159, 21], "600 K": [684, 486, 290, 114], "900 K": [763, 564, 367, 180]}, "seebeck_coefficient_by_axis_microvolt_per_K": {"best conducting": {"300 K": [655, 458, 276, 150], "600 K": [799, 601, 404, 217], "900 K": [845, 647, 449, 253]}, "second": {"300 K": [665, 468, 279, 129], "600 K": [789, 591, 394, 210], "900 K": [846, 647, 449, 256]}, "third": {"300 K": [743, 548, 372, 236], "600 K": [878, 680, 483, 287], "900 K": [915, 717, 518, 320]}}, "conductivity_over_relaxation_time_1e18_per_ohm_m_s": {"300 K": [0.014, 0.14, 1.3, 10], "600 K": [0.008, 0.08, 0.79, 7.1], "900 K": [0.0058, 0.058, 0.57, 5.4]}, "conductivity_over_relaxation_time_by_axis_1e18_per_ohm_m_s": {"best conducting": {"300 K": [0.024, 0.24, 2.2, 17], "600 K": [0.013, 0.13, 1.3, 12], "900 K": [0.0092, 0.092, 0.91, 8.5]}, "second": {"300 K": [0.016, 0.16, 1.6, 11], "600 K": [0.0086, 0.086, 0.85, 7.3], "900 K": [0.0059, 0.059, 0.58, 5.4]}, "third": {"300 K": [0.002, 0.02, 0.2, 2.3], "600 K": [0.0024, 0.024, 0.24, 2.4], "900 K": [0.0023, 0.023, 0.23, 2.3]}}, "fermi_level_below_the_valence_band_top_eV": {"300 K": [-0.13, -0.07, 0.0, 0.08], "600 K": [-0.34, -0.23, -0.11, 0.02], "900 K": [-0.59, -0.41, -0.23, -0.05]}, "conductivity_mass_in_electron_masses": {"300 K": [2.0, 2.0, 2.1, 2.8], "600 K": [3.5, 3.5, 3.6, 4.0], "900 K": [4.9, 4.9, 4.9, 5.2]}, "seebeck_mass_in_electron_masses": {"300 K": [3.7, 3.8, 4.1, 6.0], "600 K": [5.5, 5.5, 5.6, 5.8], "900 K": [5.5, 5.5, 5.5, 5.4]}, "highest_power_factor_over_relaxation_time_1e10_W_per_m_K2_s": {"300 K": 22, "600 K": 35, "900 K": 38}, "doping_at_that_power_factor_per_cm3": {"300 K": 1e+21, "600 K": 1e+21, "900 K": 1e+21}, "seebeck_coefficient_at_that_power_factor_microvolt_per_K": {"300 K": 148, "600 K": 222, "900 K": 263}, "gap_of_these_bands_eV": 4.69}, "ground_state": {"method": "r²SCAN", "program": "dft", "energy_above_hull_meV_per_atom": 54, "magnetic_order": "none"}, "notes_on_the_results": {"notes": ["The bands have a gap of 4.69 eV, against a gap of 4.70 eV without spin–orbit coupling.", "Within 0.3 eV of their top, the valence bands have maxima at the zone-boundary point k = (1, 0, 0) (one valley), at Γ (one valley, 0.09 eV lower), at a point near k = (0, 0.52, 0.5) (2 valleys, 0.10 eV lower), at the zone-boundary point k = (0.5, 0.5, 0) (2 valleys, 0.17 eV lower) and further off at other points. Here k is in the reciprocal axes of the conventional cell. Valleys with a barrier of under 15 meV between them count as one.", "The highest power factor is sought among the dopings of 10¹⁷ to 10²¹ per cm³ that give the coefficient the carriers' own sign, and leave the Fermi level within 0.5 eV of the gap. At 300, 600 and 900 K it is still rising at one of those limits.", "The remaining notes are on the crystal's structure and ground state.", "The crystal lies 54 meV per atom above another structure of this formula, a measured one (COD 1534928) in space group Pnma."]}, "run_times": {"this_property": ["r²SCAN+SOC single point with band energies, 3 runs (9 atoms, 72 k-points): from 13 s (bands at 77 k-points) to 26 s (bands at 292 k-points) on 16 vCPUs (AMD EPYC), summing to 55 s.", "BoltzTraP2, band interpolation and Boltzmann transport (9 atoms, 10 bands, 418 irreducible k-points): 10 s on 4 vCPUs (Intel Xeon).", "BoltzTraP2, band interpolation and search for valleys (9 atoms, 10 bands, 418 irreducible k-points): 6 s on 4 vCPUs (Intel Xeon).", "Together these used 16 vCPU-minutes."]}}